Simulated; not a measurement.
{"formula": "Zn2V2O7", "space_group": "C2/c", "property": "band gap under pressure", "method": {"name": "r²SCAN, from cells of slightly less and more volume with the shape and atoms relaxed, at 0 K", "program": "dft", "known_error": "In our tests of r²SCAN on nine mostly stiff crystals without moments, the gap's dE/d ln V was on average 1.0 eV from the measured one and its dE/dP 7 meV per GPa, though a soft crystal's error per GPa can be many times that."}, "notes": ["The remaining notes are on the crystal's structure and ground state.", "In our tests on thirteen oxides of pentavalent V, the gap in r²SCAN was from 13% narrower than the measured one to 30% wider, and more often wider."], "structure": {"cell": {"a": 7.466, "b": 8.264, "c": 10.099, "beta": 111.62}, "sites": [["Zn", "8f", 0.1774, 0.0744, 0.4792], ["V", "8f", 0.2439, 0.2546, 0.7937], ["O", "4e", 0, 0.6887, 0.25], ["O", "8f", 0.1108, 0.0962, 0.1048], ["O", "8f", 0.2151, 0.2704, 0.3617], ["O", "8f", 0.2162, 0.4167, 0.1143]], "relaxed_in": "r²SCAN", "starting_structure": "a calculated one from the Materials Project"}, "values": {"gap_slope_with_pressure_meV_per_GPa": -53.1, "gap_slope_with_log_volume_eV": 2.74, "least_direct_gap_slope_with_log_volume_eV": 1.54, "hydrostatic_bulk_modulus_GPa": 51.5}, "measured": ["The measured bulk modulus is 58 ± 9 GPa (quoted by Turnbull et al., Inorganic Chemistry, 2022).", "Crystals usually soften as they warm, so a modulus that is measured at room temperature tends to lie below the true one at 0 K.", "Measured: bulk modulus 58 GPa (powder, synchrotron XRD under pressure)."], "ground_state": {"method": "r²SCAN", "program": "dft", "energy_above_hull_meV_per_atom": 0, "band_gap_eV": 2.8, "magnetic_order": "none"}, "notes_on_the_results": {"notes": ["With 2% less and more volume (steps of 0.02 in ln V), and the shape and atoms relaxed, the pressure changes by +1.01 and −1.05 GPa, which is a bulk modulus of 51.5 GPa. Each 1% of volume changes a by 0.78%, b by 0.07% and c by 0.14%, and the angles too.", "The r²SCAN gap changes by −56 meV when squeezed and by +54 meV when stretched, so dE/d ln V is 2.74 eV and dE/dP is −53.1 meV per GPa.", "The least direct gap changes by −31 meV when squeezed and by +31 meV when stretched, so its dE/d ln V is 1.54 eV and its dE/dP is −29.8 meV per GPa."]}, "run_times": {"this_property": ["r²SCAN relaxation in a fixed cell, 7 runs (22 atoms, 144 k-points): from 20 s (3 steps) to 2.6 min (7 steps) on 16 vCPUs (AMD EPYC), summing to 12 min.", "r²SCAN single point with band energies, 3 runs (22 atoms, 30 k-points): from 9 s (bands at 38 k-points) to 11 s (bands at 54 k-points) on 16 vCPUs, summing to 31 s.", "Together these used 3.3 vCPU-hours."]}}